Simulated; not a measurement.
{"formula": "CaNiGe", "space_group": "I4_1md", "property": "band gap", "method": {"name": "HSE06, without phonons or spin–orbit coupling", "program": "dft", "known_error": "In our tests HSE06 closed several narrow gaps, of up to 0.3 eV, and an optical one of 0.75 eV. A zero can also be false where the real crystal has a lower symmetry."}, "caution": "The crystal's structure or ground state is in some doubt; see the notes after the results.", "values": {"band_gap_eV": 0.0}, "structure": {"cell": {"a": 4.217, "c": 13.262}, "sites": [["Ca", "4a", 0, 0, 0], ["Ni", "4a", 0, 0, 0.4074], ["Ge", "4a", 0, 0, 0.5813]], "relaxed_in": "r²SCAN", "starting_structure": "a calculated one from the Alexandria database"}, "ground_state": {"method": "r²SCAN", "program": "dft", "energy_above_hull_meV_per_atom": 48, "band_gap_eV": 0.0, "magnetic_order": "none"}, "notes_on_the_results": {"notes": ["The remaining notes are on the crystal's structure and ground state.", "The crystal lies 48 meV per atom above another structure of this formula, one from Alexandria in space group P2_1/c.", "Another structure of this formula, one from the Materials Project in space group P4/nmm, lies 26 meV per atom below the crystal."]}, "run_times": {"this_property": ["HSE06 single point with band energies (6 atoms, 147 k-points, bands at 6 k-points): 24 s on 16 vCPUs (Intel Xeon)."]}}